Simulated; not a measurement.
{"title": "The residual resistivity of amorphous Ti60B15N25", "composition, at.%": {"Ti": 60.0, "B": 15.0, "N": 25.0}, "series": ["The residual resistivity of amorphous Ti–B–N with Ti:B about 4:1", "The residual resistivity of amorphous Ti–B–N with about 25 at.% N"], "method": "The Kubo–Greenwood formula, summed by our own script on the levels and velocities of plane-wave PAW DFT in VASP 6.6.1, in r²SCAN, PBEsol and LDA, all on structures that PBEsol relaxed at 520 eV on 2×2×2 k-points. Each method has one self-consistent run on each cell, on 8 other inequivalent k-points, at 400 eV, with a Gaussian smearing of 0.1 eV and the PBE PAW datasets B, N and Ti_pv. The runs have no spin, and no moments were tried. A periodic cell conducts perfectly by itself, so each one's conductivity, as a mean over directions, was summed with an added scattering rate η of 0.1 to 0.5 eV (a Lorentzian's half width), and fitted to 1/(ρ + aη) + cη. The result is the cells' mean ρ, and the extrapolation is our own. The atoms are at rest, so it leaves out phonons, as well as grain boundaries, surfaces, spin–orbit coupling and localisation beyond the cell.", "structures found by": "Three glasses of 140 atoms in a cube were quenched on the learned potential PET-MAD-XS, which has no spin, with every mass set to 40 u. Each random packing was held at 4200 K for 4 ps, cooled to 1260 K at a fixed volume, in 20 ps, and then further at zero pressure. The learned potential PET-MAD relaxed its atoms, and PBEsol then relaxed those and its volume. That is a far faster quench than any real one, and a deposited film may be less dense, differently ordered, partly crystalline or of several phases.", "our tests": "We haven't tested the size of the glass's cell, or the speed of its quench.", "lab check": "This method missed its lab check on glasses. r²SCAN (or PBEsol, for one with moments) was off by a factor of 1.5 on average, where our limit for passing is 1.35, against the measured resistivities of 14 amorphous alloys of transition metals with Si, Al or N. It was too low for 12 of them, and sevenfold too low for the richest in Si. It also put two of Ti with Si in the wrong order, among three pairs that differ only in composition. All were of two elements, only one had N, and none had Cu, Ru, Rh, Ir, B, C, O or two transition metals.", "results": {"r²SCAN": {"the residual resistivity, in µΩ·cm": 233, "the same from each cell alone, µΩ·cm": [235, 222, 241], "the same from η of 0.2 to 0.6 eV, µΩ·cm": 230, "states at the Fermi level, per eV and atom": 0.56}, "PBEsol": {"the residual resistivity, in µΩ·cm": 216, "the same from each cell alone, µΩ·cm": [218, 208, 224], "the same from η of 0.2 to 0.6 eV, µΩ·cm": 214, "states at the Fermi level, per eV and atom": 0.63}, "LDA": {"the residual resistivity, in µΩ·cm": 213, "the same from each cell alone, µΩ·cm": [214, 205, 221], "the same from η of 0.2 to 0.6 eV, µΩ·cm": 211, "states at the Fermi level, per eV and atom": 0.64}}, "the methods' range, as % of their mean": 9, "each element's rough share of the states at the Fermi level within the atoms' spheres, in r²SCAN, %": {"Ti": 95, "B": 2, "N": 3}, "the relaxed cells, in PBEsol": {"density, g/cm³": 4.78, "shortest and typical distance from an atom of the first element to the nearest of the second, Å": {"B–B": [1.65, 1.75], "B–N": [1.45, 2.95], "B–Ti": [2.09, 2.23], "N–N": [2.45, 2.81], "N–Ti": [1.9, 2.0], "Ti–Ti": [2.34, 2.7]}}, "the first cell": {"vectors, Å": [[11.793, 0.0, 0.0], [0.0, 11.793, 0.0], [0.0, 0.0, 11.793]], "atoms, Å": [["B", 8.37, 3.24, 10.41], ["B", 7.79, 1.7, 11.16], ["B", 10.65, 5.42, 1.61], ["B", 4.14, 8.48, 6.12], ["B", 9.01, 1.49, 9.85], ["B", 3.6, 9.84, 2.85], ["B", 0.85, 1.96, 6.49], ["B", 0.97, 9.37, 6.6], ["B", 1.83, 5.0, 10.53], ["B", 1.56, 11.08, 1.01], ["B", 10.94, 1.75, 6.7], ["B", 7.71, 0.72, 6.68], ["B", 7.92, 4.91, 10.96], ["B", 0.2, 4.9, 10.03], ["B", 6.72, 9.42, 4.16], ["B", 1.0, 2.92, 7.98], ["B", 9.34, 8.38, 2.45], ["B", 6.79, 2.09, 6.22], ["B", 3.61, 4.75, 8.05], ["B", 2.4, 9.71, 1.65], ["B", 9.65, 3.95, 1.6], ["N", 1.38, 5.34, 6.1], ["N", 2.64, 2.18, 11.39], ["N", 5.61, 5.87, 5.88], ["N", 3.72, 2.29, 1.79], ["N", 10.34, 9.87, 0.04], ["N", 5.1, 9.61, 0.18], ["N", 4.46, 4.3, 3.81], ["N", 0.52, 7.62, 4.28], ["N", 5.41, 6.26, 10.27], ["N", 5.72, 10.2, 9.55], ["N", 3.44, 6.18, 8.06], ["N", 2.9, 11.17, 8.98], ["N", 8.25, 4.37, 4.89], ["N", 6.42, 4.26, 8.24], ["N", 0.9, 7.56, 0.43], ["N", 7.24, 7.47, 0.38], ["N", 10.39, 7.2, 10.32], ["N", 5.28, 6.75, 2.28], ["N", 9.87, 4.49, 7.51], ["N", 1.95, 4.62, 2.25], ["N", 0.95, 2.16, 9.26], ["N", 2.17, 8.41, 9.78], ["N", 2.03, 1.2, 3.49], ["N", 1.48, 10.38, 5.44], ["N", 11.68, 1.86, 1.0], ["N", 5.05, 2.33, 9.67], ["N", 5.97, 1.74, 3.33], ["N", 8.46, 0.75, 3.39], ["N", 11.02, 10.79, 8.38], ["N", 9.47, 10.08, 5.12], ["N", 5.4, 3.88, 0.36], ["N", 3.8, 1.93, 6.49], ["N", 7.58, 10.86, 1.12], ["N", 9.86, 7.49, 6.78], ["N", 2.91, 6.83, 3.99], ["Ti", 0.09, 7.11, 6.21], ["Ti", 2.59, 7.94, 7.83], ["Ti", 7.55, 3.54, 0.79], ["Ti", 3.64, 6.05, 5.85], ["Ti", 6.76, 4.39, 6.29], ["Ti", 11.51, 11.79, 0.22], ["Ti", 6.73, 0.32, 4.5], ["Ti", 10.7, 7.64, 0.52], ["Ti", 3.76, 9.67, 10.07], ["Ti", 7.66, 10.24, 6.18], ["Ti", 8.24, 4.8, 8.69], ["Ti", 2.75, 3.15, 3.36], ["Ti", 11.54, 4.11, 6.4], ["Ti", 8.42, 7.02, 10.42], ["Ti", 0.62, 7.14, 10.2], ["Ti", 7.17, 2.08, 8.64], ["Ti", 10.59, 3.2, 8.92], ["Ti", 3.17, 3.91, 0.53], ["Ti", 7.53, 10.75, 8.91], ["Ti", 3.78, 11.03, 0.74], ["Ti", 2.2, 0.35, 10.63], ["Ti", 10.29, 9.47, 7.02], ["Ti", 6.3, 7.68, 5.74], ["Ti", 3.44, 6.6, 10.19], ["Ti", 3.64, 5.69, 2.61], ["Ti", 11.42, 9.53, 4.59], ["Ti", 5.47, 9.23, 7.85], ["Ti", 11.42, 0.62, 9.55], ["Ti", 2.94, 3.11, 9.58], ["Ti", 6.24, 11.13, 11.3], ["Ti", 8.41, 9.11, 0.58], ["Ti", 7.72, 2.76, 3.82], ["Ti", 5.87, 5.92, 0.51], ["Ti", 2.45, 3.49, 6.37], ["Ti", 9.94, 2.23, 0.01], ["Ti", 10.13, 4.96, 11.24], ["Ti", 5.82, 4.24, 10.2], ["Ti", 0.21, 2.02, 4.41], ["Ti", 0.3, 11.55, 6.64], ["Ti", 5.52, 6.19, 8.2], ["Ti", 1.67, 11.01, 3.34], ["Ti", 1.11, 10.05, 8.89], ["Ti", 1.04, 5.67, 0.75], ["Ti", 6.28, 5.41, 3.79], ["Ti", 5.26, 0.44, 6.71], ["Ti", 10.76, 6.93, 3.29], ["Ti", 8.93, 11.52, 11.41], ["Ti", 10.5, 6.27, 8.47], ["Ti", 4.23, 0.73, 3.0], ["Ti", 9.57, 0.33, 5.12], ["Ti", 10.31, 9.45, 9.92], ["Ti", 4.77, 0.35, 9.25], ["Ti", 1.41, 9.3, 11.56], ["Ti", 1.5, 7.92, 2.41], ["Ti", 3.02, 10.4, 7.04], ["Ti", 10.07, 1.53, 2.47], ["Ti", 0.72, 2.92, 11.13], ["Ti", 4.6, 7.98, 3.73], ["Ti", 11.07, 9.95, 1.91], ["Ti", 7.18, 0.95, 1.7], ["Ti", 9.02, 2.91, 6.36], ["Ti", 0.15, 3.6, 2.05], ["Ti", 9.56, 0.38, 7.91], ["Ti", 1.27, 5.6, 4.14], ["Ti", 5.97, 8.23, 10.64], ["Ti", 4.73, 10.31, 4.9], ["Ti", 8.56, 6.13, 1.39], ["Ti", 8.53, 10.46, 3.11], ["Ti", 4.89, 2.99, 7.77], ["Ti", 9.19, 5.72, 6.07], ["Ti", 5.35, 3.28, 2.28], ["Ti", 5.9, 10.19, 2.17], ["Ti", 2.65, 0.82, 5.34], ["Ti", 1.47, 5.33, 8.19], ["Ti", 4.98, 2.68, 4.94], ["Ti", 1.86, 1.43, 1.45], ["Ti", 8.93, 8.16, 4.89], ["Ti", 4.08, 8.2, 1.06], ["Ti", 8.06, 7.92, 7.75], ["Ti", 9.94, 4.38, 3.78], ["Ti", 7.0, 7.82, 2.52], ["Ti", 2.43, 1.12, 7.96], ["Ti", 4.79, 1.94, 11.64], ["Ti", 2.25, 8.53, 4.95]]}, "notes_on_the_results": {"doubts": ["Up to 8 of a cell's light atoms ended within 1.6 Å of another, and so are bonded to each other."]}, "run_times": ["melting and quenching, on the learned potential PET-MAD-XS, 3 runs (140 atoms): 1,198 to 1,253 s each on 4 vCPUs (AMD EPYC).", "relaxations with the learned potential PET-MAD, and not DFT, 3 runs (140 atoms): 37 to 58 s each on 4 vCPUs (AMD EPYC).", "PBEsol relaxation, in VASP, 5 runs (140 atoms): 408 to 4,118 s each on 32 vCPUs (AMD EPYC, Intel Xeon).", "r²SCAN single point with optical matrix elements, in VASP, 3 runs (140 atoms): 876 to 1,871 s each on 32 vCPUs (AMD EPYC, Intel Xeon).", "PBEsol single point with optical matrix elements, in VASP, 3 runs (140 atoms): 639 to 1,273 s each on 32 vCPUs (AMD EPYC, Intel Xeon).", "LDA single point with optical matrix elements, in VASP, 3 runs (140 atoms): 861 to 1,968 s each on 32 vCPUs (AMD EPYC)."]}